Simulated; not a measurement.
{"formula": "MgGa2Al", "space_group": "P4/mmm", "property": "relaxed structure and formation energy", "method": {"name": "r²SCAN", "program": "dft", "known_error": "On alloys and other crystals with few anions or none in our tests, it missed measured formation enthalpies by 0.05 eV per atom and volumes by 1.5% on average. Its competing phases and elements may have used any of our builds. Put on one zero, their energies agreed within 0.13 meV per atom in nine of ten, but about one magnetic run in fifty ended in another state."}, "notes": ["A learned potential took the relaxation's first steps, and DFT finished it. No distortion of lower symmetry was looked for, except any that an order of spins or orbitals brings, so the crystal may be unstable against one.", "The hull is built from a list of measured and predicted phases of these elements, in the same method. Most of those were relaxed by a learned potential and then loosely by DFT, which in a few left the potential's cell as it was.", "The states at the Fermi level are averaged over about 0.1 eV.", "The formation energy is relative to hcp Mg, α-Ga and fcc Al."], "values": {"formation_energy_eV_per_atom": -0.024, "energy_above_hull_meV_per_atom": 87, "cohesive_energy_eV_per_atom": 2.77, "band_gap_eV": 0.0, "states_at_fermi_level_per_eV_per_atom": 0.34, "unenhanced_sommerfeld_coefficient_mJ_per_K2_per_mol_of_atoms": 0.8, "density_g_per_cm3": 4.54, "volume_Å3_per_atom": 17.44, "magnetic_order": "none", "dimensions_of_bonding": 3, "is_polar": false, "nearest_neighbours_Å": {"Ga–Al": 2.89, "Mg–Ga": 2.89}, "neighbours": {"Mg": "8 Ga at 2.89 Å and 4 Al at 2.96 Å [cuboctahedron]", "Ga": "4 Mg at 2.89 Å, 4 Al at 2.89 Å and 4 Ga at 2.96 Å [cuboctahedron]", "Al": "8 Ga at 2.89 Å and 4 Mg at 2.96 Å [cuboctahedron]"}, "shortest_distances_of_other_pairs_Å": {"Mg–Mg": 3.98, "Al–Al": 3.98}, "lowest_mixture_of_other_formulas": [{"formula": "MgGa2", "space_group": "P6_3/mmc", "share_of_atoms": 0.75, "formation_energy_eV_per_atom": -0.149, "structure_is_from": "the Materials Project"}, {"formula": "Al", "share_of_atoms": 0.25}], "energy_above_that_mixture_meV_per_atom": 87}, "structure": {"cell": {"a": 4.187, "c": 3.98}, "sites": [["Mg", "1a", 0, 0, 0], ["Ga", "2e", 0, 0.5, 0.5], ["Al", "1c", 0.5, 0.5, 0]], "relaxed_in": "r²SCAN", "before_relaxation": {"source": "a calculated one from the Alexandria database", "space_group": "P4/mmm", "cell": {"a": 4.226, "c": 4.076}, "sites": [["Mg", "1a", 0, 0, 0], ["Ga", "2e", 0, 0.5, 0.5], ["Al", "1c", 0.5, 0.5, 0]]}}, "notes_on_the_results": {"notes": ["Another structure of this formula, one from Alexandria in space group Pnma, lies 37 meV per atom below the crystal. That structure has a formation energy of −0.061 eV per atom and 18.0 Å³ per atom, and is listed with 16 atoms in its primitive cell. On its own mesh of k-points, that structure's gap is zero in r²SCAN.", "No lower state came from starting with parallel or opposed spins."]}, "run_times": {"relaxation_and_ground_state": ["The learned potential PET-MAD, first guess at the structure, which DFT may not use (4 atoms): 12 s on 4 vCPUs (AMD EPYC).", "r²SCAN single point, 8 runs: from 6 s (4 atoms, 128 k-points, spin-polarised) to 19 s (8 atoms, 216 k-points, spin-polarised, light settings) on 4 vCPUs (Intel Xeon), summing to 90 s.", "r²SCAN relaxation (4 atoms, 588 k-points, 5 steps): 10 s on 4 vCPUs (Intel Xeon).", "r²SCAN relaxation (4 atoms, 3,042 k-points, 6 steps): 17 s on 16 vCPUs (Intel Xeon).", "r²SCAN single point with band energies (4 atoms, 600 k-points, bands at 283 k-points): 16 s on 4 vCPUs (Intel Xeon).", "Together these used 13 vCPU-minutes."]}}